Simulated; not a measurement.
{"formula": "KSnVCl6", "space_group": "P312", "property": "lattice thermal conductivity", "of": {"temperature_K": 300}, "method": {"name": "harmonic phonons by finite displacements in r²SCAN+U+rVV10", "program": "Our DFT code for the forces and phonopy 4.13 for the interpolation, with our own scripts for the force constants and sums", "known_error": "In our tests of r²SCAN, 11 of 136 crystals with a measured structure had an imaginary mode, and in 7 crystals whose lowest mode was at 20i to 73i cm⁻¹, VASP's lay within 9 cm⁻¹ of it."}, "notes": ["The values leave out spin–orbit coupling.", "The remaining notes are on the crystal's structure and ground state.", "In our tests on five chlorides and bromides, the gap in r²SCAN with a U was up to 1.5 eV too narrow.", "r²SCAN+U+rVV10 can choose the wrong magnetic order, or give one to a crystal that really has none."], "caution": "Some of these results are doubtful; see the notes after them.", "values": {"conductivity_W_per_m_K": null}, "structure": {"cell": {"a": 6.876, "c": 6.323}, "sites": [["K", "1a", 0, 0, 0], ["Sn", "1d", "1/3", "2/3", 0.5], ["V", "1f", "2/3", "1/3", 0.5], ["Cl", "6l", 0.3874, 0.0443, 0.7209]], "relaxed_in": "r²SCAN+U+rVV10 (U = 1 eV on V)", "starting_structure": "a calculated one from the Alexandria database"}, "ground_state": {"method": "r²SCAN+U+rVV10", "program": "our DFT code", "energy_above_hull_meV_per_atom": 69, "magnetic_order": "ferromagnetic", "kind_of_order_is_decided_in_this_method": false}, "notes_on_the_results": {"notes": ["No conductivity was calculated, since the Boltzmann equation needs every phonon to be real.", "There are imaginary modes at 4 of the 4 wavevectors that were calculated. The lowest calculated mode is 48i cm⁻¹ at Γ. It has 83% of its kinetic energy on Cl. Cl moves furthest. So the crystal would distort at 0 K, unless zero-point motion prevents it. Heat can make such a structure stable, which harmonic phonons can't show.", "The remaining notes are on the crystal's structure and ground state.", "The magnetic order is undecided, since the lowest states are too close to rank with confidence.", "The gap depends on the order: in r²SCAN+U+rVV10 and on the same k-points, another state, with opposed spins and no net moment, has a gap that is 0.07 eV wider."]}, "run_times": {"this_property": ["Our DFT code, r²SCAN+U+rVV10 single point, 47 runs (spin-polarised): from 11 s (9 atoms, 288 k-points) to 3.1 min (18 atoms, 144 k-points) on 16 vCPUs, summing to 60 min.", "Our DFT code, PBEsol+U single point, 6 runs (9 atoms, spin-polarised): from 10 s (3×3×3 k-mesh, light settings) to 38 s (192 k-points) on 4 vCPUs (Intel Xeon), summing to 2.1 min.", "Our DFT code, PBEsol+U search for the lowest filling of the orbitals, 2 runs (9 atoms, 12 k-points, spin-polarised, light settings): 9 to 31 s each on 4 vCPUs (Intel Xeon).", "Our DFT code, PBEsol+U relaxation (9 atoms, 81 k-points, spin-polarised, 6 steps): 50 s on 4 vCPUs (Intel Xeon).", "Our DFT code, PBEsol+U single point with band energies, 2 runs (9 atoms, 150 k-points, spin-polarised): 10 s (bands at 68 k-points) and 10 s (bands at 63 k-points) on 16 vCPUs (AMD EPYC).", "Our DFT code, PBEsol+U single point with band energies (9 atoms, 150 k-points, bands at 33 k-points, spin-polarised): 39 s on 4 vCPUs (Intel Xeon).", "Our DFT code, PBEsol+U DFPT permittivity and Born charges with their ground state (9 atoms, 150 k-points, 6×6×6 k-mesh for the field's response in a reduced basis, 576-point k-mesh for the sum of the electric susceptibility, spin-polarised): 4.6 min on 16 vCPUs (Intel Xeon).", "phonopy, phonon spectrum and thermal properties from given force constants (9 atoms): 3 s on 4 vCPUs (AMD EPYC).", "phonopy, phonon density of states from given force constants (9 atoms): 2 s on 4 vCPUs (AMD EPYC).", "Together these used 18 vCPU-hours."]}}